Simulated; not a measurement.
{"formula": "CaCuScSe3", "space_group": "P2_1/m", "property": "large polarons", "method": {"name": "r²SCAN, by Fröhlich's model and Feynman's solution of it, from the band masses, the Born charges and the vibrations at Γ", "program": "dft", "known_error": "In our tests on six simple semiconductors and halides, the electrons' coupling lay within 20% of the value that follows from measurements in five (listed by Devreese, arXiv:cond-mat/0004497) and was half of it in CuCl (whose measured phonon we took from memory), and holes, edges of d or f bands and compounds of Pb, Bi or Po weren't tested."}, "notes": ["Spin–orbit coupling is left out. Where an edge is made of the levels of Se, other than s levels, it can change that carrier's mass severalfold, and the other values change with the mass.", "Masses are in electron masses, at the polar phonons' energy from each band edge, and α is the Fröhlich coupling. The model leaves out short-range forces, which can trap a carrier whatever its α.", "Here k is in the reciprocal vectors of the cell that is given.", "The remaining notes are on the crystal's structure and ground state.", "r²SCAN puts Cu's and Ag's filled d levels too high, so such a compound's gap is typically 0.6 to 1.1 eV too narrow, and can close."], "caution": "Some of these results are doubtful; see the notes after them.", "values": {"electron_frohlich_coupling": 1.26, "electron_polaron_binding_meV": 39, "electron_polaron_mass_m_e": 0.71, "hole_frohlich_coupling": 1.7, "hole_polaron_binding_meV": 53, "hole_polaron_mass_m_e": 1.3, "mean_longitudinal_polar_phonon_meV": 31}, "structure": {"cell": {"a": 7.959, "b": 3.889, "c": 8.827, "beta": 103.99}, "sites": [["Ca", "2e", 0.1953, 0.25, 0.2491], ["Cu", "2e", 0.0807, 0.25, 0.5837], ["Sc", "2e", 0.6757, 0.25, 0.1671], ["Se", "2e", 0.0969, 0.25, 0.8627], ["Se", "2e", 0.5664, 0.25, 0.8448], ["Se", "2e", 0.7554, 0.25, 0.4798]], "relaxed_in": "r²SCAN", "starting_structure": "a calculated one from the Alexandria database"}, "ground_state": {"method": "r²SCAN", "program": "dft", "energy_above_hull_meV_per_atom": 0, "magnetic_order": "none"}, "notes_on_the_results": {"notes": ["ε∞ is 7.73 and ε₀ is 17.4, and 1/ε∞ − 1/ε₀, as a mean over directions, is 0.0721. The longitudinal polar modes that screen most lie between 26 and 35 meV.", "Electrons, at the zone-boundary point k = (0, 0, 0.5): the conductivity mass is 0.53, and α uses ⟨√m⟩² = 0.67. Summed over the polar modes, α is 1.26, and with a mean phonon of 31 meV the length √(ħ/2mω) is 13.6 Å. The polaron is bound by 39.4 meV, and its mass is 0.71. With the band's anisotropy, the coupling is taken to add to the polaron's mass as α = 1.56 would in a round band. By direction and band, the masses run from about 0.32 to 4.5 or more, so one mass stands for them only roughly.", "Holes, at Γ: the conductivity mass is 0.74, and α uses ⟨√m⟩² = 1.2. Summed over the polar modes, α is 1.70, and with a mean phonon of 31 meV the length √(ħ/2mω) is 10.2 Å. The polaron is bound by 53.2 meV, and its mass is 1.3. With the band's anisotropy, the coupling is taken to add to the polaron's mass as α = 2.62 would in a round band. By direction and band, the masses run from about 0.28 to 8.5 or more, so one mass stands for them only roughly.", "With so narrow a calculated gap, ε∞ and a light band's mass can be far off, and the polarons' values with them."]}, "run_times": {"this_property": ["r²SCAN DFPT Γ-point phonons, permittivity and Born charges with their ground state (12 atoms, 150 k-points, 520-point k-mesh for the density and further k-points of its own for the field's response): 8.4 min on 16 vCPUs (Intel Xeon).", "r²SCAN single point with band energies, 2 runs (12 atoms, 80 k-points, bands at 105 k-points): 21 to 32 s each on 16 vCPUs (Intel Xeon).", "r²SCAN single point with band energies (12 atoms, 80 k-points, bands at 10 k-points): 27 s on 4 vCPUs (Intel Xeon).", "Together these used 2.5 vCPU-hours."]}}